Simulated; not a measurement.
{"material": "amorphous Si₀.₇Ti₀.₃O₂ on SiGe₃", "family": "amorphous insulators on silicon, germanium and other cubic channels", "design": {"channel": "SiGe3", "host": "Si", "guest": "Ti", "share": 0.3, "nitrogen": 0}, "what": "one cell of amorphous Si₀.₇Ti₀.₃O₂", "formula": "Ti11O74Si26", "method": "Quenched from the melt with the learned potential PET-MAD, which also gave the vibrations, and relaxed with its cell in r²SCAN (our DFT code). The gap with vibrations is from one snapshot, so its difference from the gap at rest is noisy. A gap is at Γ. It passes over one filled level for every 20 anions, and up to as many empty ones that are spread over fewer than ten atoms. The optical permittivity is from r²SCAN in VASP.", "check_against_measurements": {"summary": "This method failed its check, against internal photoemission from one group on 12 channels and photoemission from seven groups on silicon. Between channels, a change in the insulator's conduction edge over the channel's valence edge was 0.68 eV off (root mean square), where 0.5 was allowed and predicting no change gives 0.70. A change of insulator was 0.69 eV off for electrons, against 0.64, and 0.87 for holes, against 0.92. Without silica, both were about twice as far off as predicting no change. Against internal photoemission, the conduction edges of insulators other than silica lay 0.5 eV too low on silicon, on average, and 0.5 eV too high on germanium. Barriers for holes were 0.7 eV too high on average, and Al₂O₃'s and HfO₂'s on silicon 0.9 to 2.3 eV too high. Nine of the alloy channels weren't compared, SiGe among them. The channel's gap, which the barrier for electrons subtracts, is unchecked, as are the density, the permittivity and the bonds.", "properties": {}}, "caveats": ["By our own rule, a cell is partly crystallised if its cations' strongest Bragg peak is over half a perfect crystal's. Glassy ones have 0.15 to 0.4 of it, and some lie between.", "The hybrid's gaps of these glasses can miss those of real films by about 2 eV either way. Silica's is 9.9 eV against a measured 8.9 (Afanas'ev and Stesmans, 2000)."], "quench_ps": 13.8, "partly_crystallised": false, "density_g_cm3": 2.384, "optical_permittivity_zz": 2.661, "gap_ev": {"r2scan": 3.745, "hse06": 4.867, "dielectric_dependent_pbe0": 6.941, "dielectric_dependent_pbe0_with_vibrations": 6.844}, "cations": {"Si": {"anions_around": 4.0, "median_bond_angstrom": 1.624}, "Ti": {"anions_around": 4.727, "median_bond_angstrom": 1.849}}, "largest_force_left_ev_angstrom": 0.031, "structure_from_learned_potential": {"lattice_angstrom": [[11.943, 0.0, 0.0], [0.0, 11.943, 0.0], [0.0, 0.0, 11.943]], "sites_fractional": [["O", 0.5162, 0.7698, 0.1581], ["O", 0.7347, 0.2654, 0.3828], ["O", 0.7347, 0.7664, 0.1428], ["O", 0.2869, 0.4707, 0.2911], ["Si", 0.0582, 0.9118, 0.5066], ["Si", 0.6746, 0.1618, 0.4487], ["Si", 0.8579, 0.7331, 0.1874], ["Si", 0.5216, 0.6241, 0.9002], ["O", 0.6297, 0.5753, 0.1345], ["O", 0.9657, 0.8139, 0.5173], ["O", 0.2575, 0.8328, 0.83], ["Si", 0.4749, 0.9993, 0.7603], ["O", 0.1955, 0.1405, 0.5573], ["O", 0.1046, 0.8694, 0.9785], ["O", 0.9311, 0.2426, 0.4742], ["Ti", 0.912, 0.4616, 0.7491], ["Si", 0.2778, 0.5996, 0.6508], ["O", 0.8619, 0.2116, 0.0733], ["O", 0.285, 0.1242, 0.0899], ["Si", 0.6221, 0.7061, 0.1012], ["O", 0.6305, 0.1847, 0.1823], ["Si", 0.9507, 0.1441, 0.0004], ["O", 0.4733, 0.8642, 0.7594], ["Si", 0.4467, 0.4053, 0.5709], ["O", 0.3529, 0.0357, 0.7097], ["O", 0.3122, 0.8266, 0.0424], ["Si", 0.2132, 0.7936, 0.9541], ["O", 0.4825, 0.5255, 0.9842], ["O", 0.5783, 0.5856, 0.784], ["O", 0.9767, 0.5061, 0.623], ["O", 0.1308, 0.2563, 0.2141], ["O", 0.9438, 0.3075, 0.7748], ["O", 0.905, 0.1166, 0.8745], ["Si", 0.814, 0.4865, 0.2493], ["O", 0.1246, 0.4042, 0.4605], ["O", 0.6475, 0.5725, 0.5689], ["O", 0.1255, 0.1217, 0.7811], ["O", 0.5469, 0.2282, 0.7868], ["O", 0.4913, 0.4215, 0.1899], ["Si", 0.3281, 0.2277, 0.0106], ["Ti", 0.2622, 0.1719, 0.237], ["Ti", 0.2239, 0.2856, 0.5459], ["O", 0.4606, 0.2294, 0.9966], ["O", 0.5523, 0.4082, 0.6558], ["O", 0.4928, 0.0448, 0.8874], ["O", 0.9328, 0.1162, 0.6533], ["O", 0.2728, 0.2413, 0.8877], ["O", 0.6062, 0.7091, 0.9654], ["Ti", 0.1381, 0.2657, 0.8237], ["O", 0.5837, 0.0988, 0.3715], ["Ti", 0.1306, 0.3548, 0.0708], ["Si", 0.1314, 0.5569, 0.8727], ["O", 0.1092, 0.9074, 0.1965], ["O", 0.229, 0.0495, 0.3117], ["O", 0.8235, 0.6563, 0.4963], ["O", 0.9934, 0.0253, 0.467], ["O", 0.1834, 0.619, 0.5564], ["Ti", 0.4078, 0.3757, 0.3057], ["Si", 0.7455, 0.5473, 0.4789], ["O", 0.9804, 0.026, 0.0613], ["Ti", 0.16, 0.3902, 0.3044], ["Si", 0.5478, 0.1695, 0.9116], ["Si", 0.5604, 0.4688, 0.0821], ["O", 0.4245, 0.2103, 0.2597], ["O", 0.8716, 0.5966, 0.1907], ["O", 0.7242, 0.5341, 0.3452], ["Ti", 0.2048, 0.0457, 0.6767], ["O", 0.0961, 0.4554, 0.1721], ["O", 0.7679, 0.3912, 0.1712], ["O", 0.7515, 0.196, 0.7285], ["Si", 0.919, 0.7231, 0.4293], ["Si", 0.6238, 0.172, 0.6897], ["O", 0.126, 0.9277, 0.6224], ["O", 0.5823, 0.0413, 0.6875], ["Si", 0.6367, 0.5094, 0.6901], ["O", 0.314, 0.853, 0.2706], ["O", 0.7607, 0.4781, 0.7403], ["O", 0.6701, 0.1686, 0.9636], ["Si", 0.8813, 0.1827, 0.7601], ["Si", 0.3713, 0.7792, 0.7778], ["O", 0.3696, 0.2938, 0.5838], ["Si", 0.908, 0.1147, 0.5203], ["Si", 0.1979, 0.9177, 0.2966], ["Si", 0.0312, 0.9031, 0.0864], ["O", 0.6316, 0.3771, 0.0161], ["O", 0.2131, 0.5618, 0.7638], ["O", 0.997, 0.5528, 0.8394], ["O", 0.0588, 0.2323, 0.983], ["Si", 0.8444, 0.3348, 0.4237], ["O", 0.4069, 0.6863, 0.8685], ["O", 0.1451, 0.8727, 0.411], ["Ti", 0.716, 0.264, 0.0849], ["O", 0.8003, 0.4261, 0.5161], ["O", 0.6134, 0.2112, 0.5601], ["O", 0.1421, 0.4313, 0.929], ["O", 0.7789, 0.0823, 0.4897], ["Si", 0.5313, 0.1214, 0.2461], ["O", 0.9427, 0.8018, 0.1073], ["O", 0.0142, 0.6285, 0.4008], ["O", 0.1654, 0.3263, 0.6852], ["O", 0.1686, 0.6625, 0.9506], ["Ti", 0.4083, 0.8735, 0.1546], ["O", 0.4806, 0.0082, 0.1897], ["O", 0.3643, 0.5075, 0.6058], ["Ti", 0.0684, 0.5395, 0.5093], ["O", 0.4767, 0.411, 0.4374], ["O", 0.3422, 0.7174, 0.6619], ["O", 0.9058, 0.4135, 0.33], ["O", 0.2677, 0.2818, 0.3693], ["O", 0.2841, 0.3348, 0.0852], ["O", 0.8759, 0.7792, 0.3147]]}, "structure_after_r2scan": {"lattice_angstrom": [[12.075, -0.179, -0.099], [-0.179, 11.802, 0.033], [-0.099, 0.033, 11.933]], "sites_fractional": [["O", 0.5129, 0.7597, 0.1716], ["O", 0.7307, 0.2621, 0.3842], ["O", 0.7299, 0.7729, 0.1464], ["O", 0.307, 0.4733, 0.2842], ["Si", 0.0546, 0.9179, 0.5073], ["Si", 0.6729, 0.1555, 0.4508], ["Si", 0.8518, 0.7382, 0.1903], ["Si", 0.5199, 0.6236, 0.901], ["O", 0.6349, 0.5751, 0.1321], ["O", 0.9613, 0.8186, 0.5205], ["O", 0.2575, 0.8284, 0.835], ["Si", 0.4715, 0.9986, 0.7653], ["O", 0.1956, 0.1422, 0.553], ["O", 0.1048, 0.8643, 0.9812], ["O", 0.923, 0.2477, 0.4837], ["Ti", 0.9104, 0.4606, 0.7401], ["Si", 0.2739, 0.6003, 0.6442], ["O", 0.8656, 0.2115, 0.0734], ["O", 0.2915, 0.133, 0.0856], ["Si", 0.6174, 0.7078, 0.1064], ["O", 0.6327, 0.1746, 0.1807], ["Si", 0.952, 0.1442, 0.0008], ["O", 0.4692, 0.8624, 0.7696], ["Si", 0.4469, 0.4109, 0.5746], ["O", 0.3529, 0.0353, 0.7102], ["O", 0.3106, 0.8189, 0.0479], ["Si", 0.211, 0.7893, 0.9575], ["O", 0.4887, 0.5175, 0.9818], ["O", 0.5862, 0.5942, 0.7889], ["O", 0.9782, 0.4968, 0.6116], ["O", 0.1467, 0.2568, 0.2078], ["O", 0.9446, 0.3077, 0.771], ["O", 0.9028, 0.1153, 0.8759], ["Si", 0.8063, 0.4894, 0.2565], ["O", 0.1299, 0.4013, 0.4462], ["O", 0.646, 0.5797, 0.572], ["O", 0.1244, 0.1231, 0.7772], ["O", 0.5509, 0.2303, 0.785], ["O", 0.5038, 0.4129, 0.1883], ["Si", 0.3325, 0.2374, 0.0036], ["Ti", 0.2734, 0.1691, 0.2353], ["Ti", 0.2254, 0.2891, 0.5428], ["O", 0.4636, 0.2408, 0.9907], ["O", 0.5502, 0.4138, 0.6624], ["O", 0.4875, 0.0489, 0.8911], ["O", 0.928, 0.1106, 0.6567], ["O", 0.2747, 0.2455, 0.8804], ["O", 0.5925, 0.718, 0.9722], ["Ti", 0.1401, 0.27, 0.8185], ["O", 0.5832, 0.0887, 0.3724], ["Ti", 0.1367, 0.3552, 0.0668], ["Si", 0.129, 0.555, 0.8646], ["O", 0.1102, 0.9047, 0.1963], ["O", 0.2369, 0.0459, 0.3108], ["O", 0.8252, 0.6534, 0.4976], ["O", 0.9915, 0.0323, 0.4678], ["O", 0.1829, 0.6115, 0.5449], ["Ti", 0.421, 0.3756, 0.3079], ["Si", 0.7389, 0.5481, 0.4822], ["O", 0.9845, 0.0255, 0.0606], ["Ti", 0.1794, 0.3922, 0.2965], ["Si", 0.548, 0.1744, 0.9115], ["Si", 0.5688, 0.4637, 0.0796], ["O", 0.4326, 0.2069, 0.261], ["O", 0.8636, 0.6006, 0.1959], ["O", 0.715, 0.5348, 0.3483], ["Ti", 0.2061, 0.0499, 0.6767], ["O", 0.1049, 0.4556, 0.1697], ["O", 0.7657, 0.3872, 0.1806], ["O", 0.7518, 0.1962, 0.7286], ["Si", 0.9168, 0.7263, 0.4307], ["Si", 0.6244, 0.1701, 0.6911], ["O", 0.1239, 0.9312, 0.6237], ["O", 0.5801, 0.0379, 0.6942], ["Si", 0.6378, 0.5166, 0.6943], ["O", 0.3076, 0.8426, 0.2776], ["O", 0.7616, 0.4833, 0.7403], ["O", 0.6695, 0.1684, 0.9643], ["Si", 0.8799, 0.1809, 0.7604], ["Si", 0.3666, 0.7745, 0.7807], ["O", 0.3692, 0.2965, 0.5852], ["Si", 0.9039, 0.115, 0.5233], ["Si", 0.1971, 0.9136, 0.2987], ["Si", 0.0315, 0.9012, 0.086], ["O", 0.6431, 0.377, 0.0138], ["O", 0.2073, 0.5638, 0.7561], ["O", 0.9961, 0.553, 0.8299], ["O", 0.0613, 0.2317, 0.9814], ["Si", 0.8358, 0.3371, 0.4317], ["O", 0.4024, 0.6729, 0.863], ["O", 0.1381, 0.877, 0.4127], ["Ti", 0.7203, 0.2604, 0.0868], ["O", 0.7858, 0.4242, 0.523], ["O", 0.6127, 0.206, 0.5602], ["O", 0.1391, 0.4271, 0.9177], ["O", 0.7762, 0.0775, 0.4916], ["Si", 0.533, 0.1146, 0.2465], ["O", 0.9375, 0.803, 0.1076], ["O", 0.0121, 0.6372, 0.3987], ["O", 0.1659, 0.3298, 0.6786], ["O", 0.1666, 0.6561, 0.9502], ["Ti", 0.4046, 0.8608, 0.1645], ["O", 0.4739, 0.0012, 0.1914], ["O", 0.364, 0.5117, 0.6057], ["Ti", 0.0643, 0.5339, 0.4957], ["O", 0.4829, 0.4164, 0.4428], ["O", 0.3342, 0.7229, 0.6596], ["O", 0.8973, 0.4235, 0.3433], ["O", 0.2815, 0.2828, 0.3646], ["O", 0.2887, 0.3475, 0.0718], ["O", 0.8719, 0.7855, 0.3173]]}, "run_times": ["r²SCAN and HSE06 on the channel's crystal in our DFT code (8 atoms): 227 s on 16 vCPUs (AMD EPYC).", "melt, quench and vibrations of the glass with PET-MAD, 6 runs (111 atoms): 951 to 2,157 s each on 4 vCPUs (AMD EPYC, Intel Xeon).", "r²SCAN relaxation of the glass in our DFT code, 6 runs (111 atoms): 108 to 285 s each on 16 vCPUs (AMD EPYC).", "levels of the glass in our DFT code, once with HSE06 and twice with dielectric-dependent PBE0, 6 runs (111 atoms): 272 to 908 s each on 16 vCPUs (AMD EPYC, Intel Xeon).", "melt and quench of the insulator on the channel with PET-MAD, 10 runs (236 atoms): 783 to 1,520 s each on 16 vCPUs (AMD EPYC, Intel Xeon).", "r²SCAN relaxation of the stack in our DFT code, 10 runs (236 atoms): 188 to 574 s each on 16 vCPUs (AMD EPYC, Intel Xeon)."]}